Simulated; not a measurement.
{"formula": "Gd4Si2O7Se3", "space_group": "I4_1/amd", "property": "band gap", "method": {"name": "HSE06, without phonons or spin–orbit coupling", "program": "dft", "known_error": "In our tests on 150 semiconductors to which it gave 1 to 4 eV, HSE06 missed the measured gap by 0.3 eV on average, and was up to about 1 eV too narrow in ionic ones."}, "notes": ["HSE06 with spin–orbit coupling isn't set up here for magnets.", "The remaining notes are on the crystal's structure and ground state.", "r²SCAN can choose the wrong magnetic order, or give one to a crystal that really has none."], "caution": "The crystal's structure or ground state is in some doubt; see the notes after the results.", "values": {"band_gap_eV": 3.07, "gap_type": "direct", "valence_top_at": "Γ", "conduction_bottom_at": "Γ", "least_direct_gap_eV": 3.07, "band_gap_with_spin_orbit_eV": null}, "structure": {"origin_choice": 2, "cell": {"a": 11.934, "c": 14.125}, "sites": [["Gd", "16g", 0.1723, 0.4223, 0.875], ["Gd", "16h", 0, 0.0105, 0.3333], ["Si", "16h", 0, 0.1255, 0.0934], ["O", "8e", 0, 0.25, 0.1418], ["O", "16h", 0, 0.0209, 0.1695], ["O", "32i", 0.1199, 0.1094, 0.0402], ["Se", "4a", 0, 0.75, 0.125], ["Se", "4b", 0, 0.25, 0.375], ["Se", "16f", 0.3545, 0, 0]], "relaxed_in": "r²SCAN", "starting_structure": "a calculated one from the Materials Project"}, "ground_state": {"method": "r²SCAN", "program": "dft", "energy_above_hull_meV_per_atom": 0, "band_gap_eV": 2.06, "magnetic_order": "ferrimagnetic", "kind_of_order_is_decided_in_this_method": false}, "notes_on_the_results": {"notes": ["Both edges belong to the spin of the negative moments.", "The remaining notes are on the crystal's structure and ground state.", "The magnetic order is undecided, since the lowest states are too close to rank with confidence. Its opposed Gd moments are equal, as in an antiferromagnet, and it counts as ferrimagnetic only because no symmetry relates their sites."]}, "run_times": {"this_property": ["HSE06 single point (64 atoms, 4 k-points, spin-polarised): 88 s on 32 vCPUs (Intel Xeon)."]}}